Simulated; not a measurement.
{"formula": "MgSnTeO6", "space_group": "P-31c", "property": "relaxed structure and formation energy", "method": {"name": "r²SCAN", "program": "dft", "known_error": "On oxides and halides in our tests, it missed measured formation enthalpies by 0.07 eV per atom and volumes by 1% on average. Its competing phases and elements may have used any of our builds. Put on one zero, their energies agreed within 0.13 meV per atom in nine of ten, but about one magnetic run in fifty ended in another state."}, "notes": ["A learned potential took the relaxation's first steps, and DFT finished it. No distortion of lower symmetry was looked for, except any that an order of spins or orbitals brings, so the crystal may be unstable against one.", "The values with spin–orbit coupling rest on a further run, with no atom moved. All the others leave it out.", "The hull is built from a list of measured and predicted phases of these elements, in the same method. Most of those were relaxed by a learned potential and then loosely by DFT, which in a few left the potential's cell as it was.", "The gap in r²SCAN is typically 20 to 30% too narrow, by our tests."], "values": {"formation_energy_eV_per_atom": -1.76, "energy_above_hull_meV_per_atom": 67, "cohesive_energy_eV_per_atom": 4.46, "band_gap_eV": 2.96, "gap_is_direct": false, "least_direct_gap_eV": 3.04, "density_g_per_cm3": 5.77, "volume_Å3_per_atom": 11.71, "magnetic_order": "none", "formation_energy_with_spin_orbit_eV_per_atom": -1.75, "band_gap_with_spin_orbit_eV": 2.97, "least_direct_gap_with_spin_orbit_eV": 3.04, "dimensions_of_bonding": 3, "is_polar": false, "nearest_neighbours_Å": {"Te–O": 1.93, "Sn–O": 2.06, "Mg–O": 2.18}, "neighbours": {"Mg": "6 O at 2.18 Å [MgO₆ octahedron, angles 87 to 93°]", "Sn": "6 O at 2.06 Å [SnO₆ octahedron, angles 79 to 96°]", "Te": "6 O at 1.93 Å [TeO₆ octahedron, angles 86 to 93°]", "O": "1 Te at 1.93 Å, 1 Sn at 2.06 Å and 1 Mg at 2.18 Å"}, "shortest_distances_of_other_pairs_Å": {"Mg–Sn": 3.75}, "lowest_mixture_of_other_formulas": [{"formula": "MgTeO4", "space_group": "P2/c", "share_of_atoms": 0.667, "formation_energy_eV_per_atom": -1.775, "structure_is_from": "the Materials Project"}, {"formula": "SnO2", "space_group": "P4_2/mnm", "share_of_atoms": 0.333, "formation_energy_eV_per_atom": -1.869, "structure_is_from": "the Materials Project"}], "energy_above_that_mixture_meV_per_atom": 46}, "structure": {"cell": {"a": 5.198, "c": 9.012}, "sites": [["Mg", "2b", 0, 0, 0], ["Sn", "2c", "1/3", "2/3", 0.25], ["Te", "2d", "2/3", "1/3", 0.25], ["O", "12i", -0.0195, 0.3405, 0.1319]], "relaxed_in": "r²SCAN", "before_relaxation": {"source": "a guess, made by putting other elements into a known structure and scaling its cell", "space_group": "P-31c", "cell": {"a": 5.171, "c": 9.492}, "sites": [["Mg", "2b", 0, 0, 0], ["Sn", "2c", "1/3", "2/3", 0.25], ["Te", "2d", "2/3", "1/3", 0.25], ["O", "12i", 0.0043, 0.3592, 0.1352]]}}, "notes_on_the_results": {"notes": ["Through its 6 O, Mg shares corners with 6 Sn and 6 Te. Through its 6 O, Sn shares edges with 3 Te, and corners with 6 Mg. Through its 6 O, Te shares edges with 3 Sn, and corners with 6 Mg.", "The formation energy is relative to hcp Mg, grey Sn, trigonal Te and O₂ molecules.", "The crystal lies 67 meV per atom above another structure of this formula, one built by analogy with a form of MnSnTeO₆, in space group P321. That structure has a formation energy of −1.827 eV per atom and 11.5 Å³ per atom, and is listed with 27 atoms in its primitive cell. On its own mesh of k-points, that structure's gap is 2.9 eV in r²SCAN.", "No moments survive from a start with parallel spins.", "The band gap is indirect, from a point near k = (0.65, −0.29, 0.41) to Γ. The least direct gap lies at Γ. Here k is in the reciprocal axes of the conventional cell."]}, "run_times": {"relaxation_and_ground_state": ["The learned potential PET-MAD, first guess at the structure, which DFT may not use (18 atoms): 11 s on 4 vCPUs (AMD EPYC).", "r²SCAN single point, 3 runs (18 atoms): from 7 s (48 k-points) to 13 s (196 k-points) on 4 vCPUs (AMD EPYC), summing to 29 s.", "r²SCAN relaxation (18 atoms, 48 k-points, 6 steps): 9 s on 4 vCPUs (AMD EPYC).", "r²SCAN single point with band energies, 2 runs (18 atoms, 48 k-points): 11 s (bands at 15 k-points) and 16 s (bands at 52 k-points) on 4 vCPUs (AMD EPYC).", "r²SCAN+SOC single point with band energies (18 atoms, 48 k-points, bands at 10 k-points): 7 s on 16 vCPUs (AMD EPYC).", "Together these used 6.9 vCPU-minutes."]}}